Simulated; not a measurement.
{"formula": "Sr2SiF8", "space_group": "C2/m", "property": "refractive index and optical absorption", "method": {"name": "r²SCAN by independent particles, moved to HSE06's gap, without excitons, local fields, phonons or spin–orbit coupling", "program": "dft", "known_error": "In our tests on 54 crystals with direct gaps over 1.2 eV, it missed the refractive index measured below the gap by 3% on average, while Abbe numbers were about a quarter too high, and absorption near the edge was often only half the measured."}, "notes": ["The onsets rest on HSE06's gap, which is too narrow in such halides, and leave out excitons, which lower a real edge and so take back part of that error. In our tests on five, that gap lay from 1.5 eV under the measured edge of absorption to 0.3 above it.", "The remaining notes are on the crystal's structure and ground state.", "The gap of a halide in r²SCAN is typically 25 to 35% too narrow, by our tests."], "structure": {"cell": {"a": 9.675, "b": 7.339, "c": 4.643, "beta": 109.6}, "sites": [["Sr", "4i", 0.333, 0, 0.6467], ["Si", "2a", 0, 0, 0], ["F", "4i", 0.1063, 0, 0.7849], ["F", "4i", 0.4056, 0, 0.1954], ["F", "8j", 0.1106, 0.1637, 0.2301]], "relaxed_in": "r²SCAN", "starting_structure": "a calculated one from the Alexandria database"}, "values": {"refractive_index_at_long_wavelengths": 1.42, "electronic_permittivity": 2.01, "refractive_index_at_589_nm": 1.42, "refractive_index_at_589_nm_by_polarisation": {"along b": 1.41, "at 31° from c": 1.43, "at 51° from a": 1.43}, "birefringence_at_long_wavelengths": 0.021, "birefringence_at_589_nm": 0.021, "abbe_number": 120, "onset_of_direct_absorption_at_1_per_μm_eV": 9.19, "onset_above_band_gap_eV": 0.26, "onset_of_direct_absorption_at_10_per_μm_eV": 10.88, "direct_absorption_at_589_nm_per_μm": 0, "efficiency_of_an_ideal_solar_cell_0.5_μm_thick_by_direct_absorption_percent": 0.0}, "ground_state": {"method": "r²SCAN", "program": "dft", "energy_above_hull_meV_per_atom": 37, "magnetic_order": "none"}, "notes_on_the_results": {"notes": ["Every transition is moved up by 1.34 eV, which makes the least direct gap 8.94 eV, as in HSE06. That is also its band gap.", "The transition across r²SCAN's least direct gap, at Γ, is weak: its Kane energy 2|p|²/m is 0.56 eV, as a mean over polarisations. The first transition at that point whose mean Kane energy is 1 eV or more lies 0.38 eV higher.", "Some polarisation reaches 1 per μm at 9.01 eV, and at 9.34 eV all of them do, a spread of 0.33 eV. The first polarisation lies nearly perpendicular to the ab plane and the last along b, 90° apart.", "Up to 16 eV, the mean ε₂, smoothed by 0.1 eV, has a peak of 2.2 at 12.9 eV."]}, "run_times": {"this_property": ["HSE06 single point with band energies (11 atoms, 36 k-points, bands at 4 k-points): 13 s on 16 vCPUs (AMD EPYC).", "r²SCAN single point with independent-particle optics, 2 runs (11 atoms, 120 k-points): 17 s (1 k-point for the optics, 38 empty bands) and 5.2 min (51 empty bands, k·p interpolation between the k-points) on 4 vCPUs (AMD EPYC).", "Together these used 26 vCPU-minutes."]}}